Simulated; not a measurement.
{"formula": "Lu6Co2Ga", "space_group": "Immm", "property": "magnetic ground state among collinear orders", "method": {"name": "r²SCAN", "program": "dft", "known_error": "On metals of V to Ni other than oxides and halides in our tests, it told rightly whether a magnet has a net moment or is an antiferromagnet in 82 of 96, made strong magnets' net moments 14% too large on average, and gave moments to 13 of 22 that have no magnetic order. Its competing phases and elements may have used any of our builds. Put on one zero, their energies agreed within 0.13 meV per atom in nine of ten, but about one magnetic run in fifty ended in another state."}, "notes": ["The moments are spins alone, and a site's is that within a sphere whose radius is about 0.4 of its atom's shortest bond.", "A label such as Lu1 counts that element's sites, in the structure's order.", "r²SCAN puts the magnetic metals Cr, Fe and Co too low in energy beside many of their compounds, so one that has been made can seem unstable, most of all where that element is among its competing phases.", "Plain r²SCAN's moments in the antiferromagnetic metals that we tested were about right where the measured ones are large, but 1 to 2 μB too high where those are about 2 μB or less. Plain r²SCAN also gives moments, small or large, to many metals that have no magnetic order."], "caution": "Some of these results are doubtful; see the notes after them.", "values": {"magnetic_order": "antiferromagnetic", "kind_of_order_is_decided_in_this_method": false, "net_moment_μB_per_formula_unit": 0.0, "site_moments_μB": {"Lu1": [0.05, -0.05], "Lu2": [0.06, -0.06], "Co1": [0.48, -0.48], "Co2": [0.6, -0.6]}, "list_of_orders": [{"order": "the ground state's order (spins opposed in all of the Co1–Co2 pairs at 5.61 Å, all of the Co1–Co1 pairs at 6.78 Å and all of the Co2–Co2 pairs at 6.94 Å)", "energy_meV_per_magnetic_atom": -2.8}, {"order": "spins opposed in half of the Co1–Co2 pairs at 5.61 Å, half of the Co1–Co1 pairs at 6.78 Å and half of the Co2–Co2 pairs at 6.94 Å", "energy_meV_per_magnetic_atom": -1.3}, {"order": "parallel spins (0.6 μB on only half of the Co)", "energy_meV_per_magnetic_atom": 0}]}, "structure": {"cell": {"a": 9.001, "b": 9.247, "c": 9.541}, "sites": [["Lu", "8l", 0, 0.302, 0.2404], ["Lu", "8m", 0.1907, 0, 0.1732], ["Lu", "8n", 0.2793, 0.3186, 0], ["Co", "4g", 0, 0.1583, 0], ["Co", "4i", 0, 0, 0.3849], ["Ga", "2b", 0, 0.5, 0.5], ["Ga", "2d", 0.5, 0, 0.5]], "relaxed_in": "r²SCAN", "starting_structure": "a calculated one from the Open Quantum Materials Database"}, "ground_state": {"method": "r²SCAN", "program": "dft", "energy_above_hull_meV_per_atom": 14}, "notes_on_the_results": {"notes": ["By their coarse meshes of k-points, the list's energies can be several meV off.", "The magnetic order is undecided, since the lowest states are too close to rank with confidence. One of them has a net moment of 0.3 μB per formula unit, and the values are for another. Spins are parallel out to 3.95 Å, and opposed in all of the Co1–Co2 pairs at 5.61 Å and in none at 6.05 Å. The spins form alternating (100) layers, 4.5 Å apart. DFT often gives a metal weak moments that the real one lacks, so this one's may not be real.", "This is the lowest state found from nine collinear starts. The list's distances and energies, per Co, are from rougher runs with fewer k-points, on the structure relaxed from parallel spins. With the two compared states relaxed and with the full k-points, this state lies 2.6 meV per Co below parallel spins. The list leaves out further states, from +1.1 up."]}}